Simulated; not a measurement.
{"material": "amorphous Si₀.₆Sc₀.₄O₁.₈ on 4H-SiC", "family": "amorphous insulators on GaN and silicon carbide", "design": {"channel": "4H-SiC", "host": "Si", "guest": "Sc", "share": 0.4, "nitrogen": 0}, "what": "one cell of amorphous Si₀.₆Sc₀.₄O₁.₈", "formula": "Sc16O72Si24", "method": "Quenched from the melt with the learned potential PET-MAD, which also gave the vibrations, and relaxed with its cell in r²SCAN (our DFT code). The gap with vibrations is from one snapshot, so its difference from the gap at rest is noisy. A gap is at Γ. It passes over one filled level for every 20 anions, and up to as many empty ones that are spread over fewer than ten atoms. The optical permittivity is from r²SCAN in VASP.", "check_against_measurements": {"summary": "Barriers for holes were compared with 18 photoemission values from three groups, mostly of simple oxides on GaN. A change of insulator within one group's values was 0.63 eV off, against 1.03 eV for predicting no change, but among the metal oxides alone it was hardly better than predicting no change. Barriers for electrons failed the same check (1.6 eV off, no better than no change), and oxynitrides, the interface's own dipole and the other properties are unchecked.", "properties": {"barrier for holes": {"bar": "missed, with an error in a change of 0.63 eV, where 0.5 was allowed and predicting no change gives 1.03", "least_change_taken_as_resolved": "0.65 eV"}}, "failed": {"barrier for electrons": "an error in a change of 1.63 eV, against a bar of 0.50 and 1.60 for predicting no change"}}, "caveats": ["The hybrid's gaps of these glasses can miss those of real films by about 2 eV either way. Silica's is 9.9 eV against a measured 8.9 (Afanas'ev and Stesmans, 2000), and MgO's barriers on GaN are 2.3 eV for holes and 0.1 for electrons, against a measured 1.2 and 2.8 (Supardan and colleagues, 2019)."], "caution": "Some of these results are doubtful; see the notes after them.", "quench_ps": 13.8, "partly_crystallised": false, "density_g_cm3": 2.662, "optical_permittivity_zz": 2.693, "gap_ev": {"r2scan": 4.627, "hse06": 5.97, "dielectric_dependent_pbe0": 8.036, "dielectric_dependent_pbe0_with_vibrations": 7.789}, "cations": {"Sc": {"anions_around": 5.438, "median_bond_angstrom": 2.096}, "Si": {"anions_around": 4.0, "median_bond_angstrom": 1.627}}, "largest_force_left_ev_angstrom": 0.045, "structure_from_learned_potential": {"lattice_angstrom": [[11.82, 0.0, 0.0], [0.0, 11.82, 0.0], [0.0, 0.0, 11.82]], "sites_fractional": [["O", 0.9027, 0.3513, 0.0287], ["O", 0.2463, 0.3096, 0.5577], ["O", 0.025, 0.0343, 0.2979], ["O", 0.3636, 0.1208, 0.5532], ["Si", 0.4611, 0.903, 0.4267], ["Si", 0.9617, 0.3496, 0.9058], ["Sc", 0.6114, 0.2788, 0.4306], ["Si", 0.0474, 0.8009, 0.5585], ["O", 0.1654, 0.7344, 0.575], ["O", 0.866, 0.3488, 0.3043], ["O", 0.9507, 0.0894, 0.5044], ["Si", 0.4095, 0.1215, 0.0602], ["O", 0.4256, 0.67, 0.3568], ["O", 0.2543, 0.9208, 0.7325], ["O", 0.0663, 0.3722, 0.3995], ["Si", 0.7951, 0.1915, 0.7925], ["Sc", 0.044, 0.9166, 0.1407], ["O", 0.8851, 0.2991, 0.5213], ["O", 0.9714, 0.0807, 0.0866], ["Sc", 0.4749, 0.6727, 0.8942], ["O", 0.2539, 0.4127, 0.2693], ["Sc", 0.7838, 0.0257, 0.06], ["O", 0.5409, 0.1702, 0.0524], ["Si", 0.1365, 0.8715, 0.7759], ["O", 0.0795, 0.2864, 0.2004], ["O", 0.0091, 0.7394, 0.1931], ["Si", 0.9053, 0.5681, 0.8215], ["O", 0.2062, 0.9895, 0.1865], ["O", 0.77, 0.6451, 0.0994], ["O", 0.5365, 0.587, 0.5797], ["O", 0.8036, 0.1481, 0.6616], ["O", 0.7785, 0.5306, 0.8481], ["O", 0.6454, 0.6302, 0.3888], ["Sc", 0.1547, 0.1395, 0.2472], ["O", 0.0655, 0.9567, 0.8589], ["O", 0.5353, 0.012, 0.4738], ["O", 0.3345, 0.7104, 0.9613], ["O", 0.914, 0.5101, 0.4687], ["O", 0.9952, 0.4798, 0.8757], ["Si", 0.2477, 0.7468, 0.0589], ["Si", 0.6277, 0.2539, 0.1244], ["Si", 0.2718, 0.4288, 0.6189], ["O", 0.0239, 0.8607, 0.6842], ["Si", 0.465, 0.5459, 0.6874], ["O", 0.4208, 0.0002, 0.1248], ["O", 0.4007, 0.8364, 0.5289], ["O", 0.5752, 0.7066, 0.1921], ["O", 0.7523, 0.608, 0.58], ["Si", 0.9294, 0.3823, 0.4208], ["O", 0.8673, 0.307, 0.811], ["Si", 0.3233, 0.2294, 0.4801], ["Sc", 0.9118, 0.7072, 0.0568], ["Si", 0.497, 0.0973, 0.5822], ["O", 0.6406, 0.3653, 0.0506], ["O", 0.3813, 0.6548, 0.7255], ["O", 0.4321, 0.2952, 0.4246], ["O", 0.169, 0.6811, 0.3377], ["Si", 0.1072, 0.6432, 0.225], ["Sc", 0.5418, 0.108, 0.859], ["O", 0.8947, 0.8741, 0.0209], ["Si", 0.6488, 0.5574, 0.5052], ["Si", 0.3304, 0.9311, 0.1997], ["O", 0.1884, 0.6354, 0.1132], ["Sc", 0.287, 0.6798, 0.4486], ["O", 0.85, 0.9249, 0.396], ["O", 0.6579, 0.4259, 0.4766], ["O", 0.5724, 0.2064, 0.5791], ["Si", 0.5508, 0.7037, 0.3249], ["O", 0.3877, 0.1083, 0.9269], ["O", 0.2604, 0.1915, 0.3635], ["O", 0.3687, 0.9369, 0.3325], ["Si", 0.8421, 0.1695, 0.5308], ["Sc", 0.3791, 0.3065, 0.2615], ["O", 0.0619, 0.8993, 0.4663], ["O", 0.9413, 0.722, 0.5259], ["Sc", 0.7053, 0.9814, 0.3543], ["O", 0.1898, 0.4636, 0.7211], ["O", 0.0629, 0.2583, 0.9017], ["O", 0.7494, 0.1865, 0.1298], ["Si", 0.6388, 0.8622, 0.8806], ["Sc", 0.6501, 0.4538, 0.913], ["Si", 0.8873, 0.6022, 0.5644], ["Sc", 0.9048, 0.2653, 0.1644], ["Sc", 0.0176, 0.1047, 0.9262], ["Sc", 0.2031, 0.6276, 0.7091], ["O", 0.6212, 0.7759, 0.9875], ["O", 0.3277, 0.2002, 0.1382], ["O", 0.2709, 0.5418, 0.5395], ["O", 0.8543, 0.0919, 0.8741], ["Sc", 0.4044, 0.8717, 0.6964], ["O", 0.3263, 0.8025, 0.1597], ["O", 0.6653, 0.2184, 0.8298], ["Si", 0.6403, 0.6722, 0.0792], ["O", 0.6399, 0.9891, 0.9331], ["O", 0.9422, 0.5807, 0.6892], ["O", 0.751, 0.8453, 0.8077], ["O", 0.5705, 0.8393, 0.3674], ["Sc", 0.9095, 0.8575, 0.8429], ["O", 0.5236, 0.8248, 0.8119], ["O", 0.1457, 0.8362, 0.0366], ["O", 0.0543, 0.5154, 0.2302], ["O", 0.4031, 0.4259, 0.6656], ["Si", 0.1185, 0.4004, 0.2743], ["O", 0.5362, 0.5305, 0.8034], ["O", 0.1484, 0.7424, 0.8155], ["Si", 0.9694, 0.987, 0.4148], ["O", 0.7232, 0.9682, 0.1956], ["O", 0.4979, 0.0261, 0.7007], ["O", 0.9264, 0.6912, 0.8844], ["O", 0.5701, 0.5771, 0.0096], ["O", 0.5655, 0.2746, 0.2474], ["O", 0.7421, 0.1446, 0.4356]]}, "structure_after_r2scan": {"lattice_angstrom": [[11.352, -0.105, 0.008], [-0.105, 11.758, -0.26], [0.008, -0.26, 11.905]], "sites_fractional": [["O", 0.9097, 0.3745, 0.0383], ["O", 0.2352, 0.2973, 0.5548], ["O", 0.0221, 0.0247, 0.2981], ["O", 0.3568, 0.1099, 0.5457], ["Si", 0.4615, 0.8931, 0.42], ["Si", 0.9625, 0.3648, 0.9133], ["Sc", 0.6141, 0.2781, 0.436], ["Si", 0.0603, 0.8133, 0.5617], ["O", 0.179, 0.7431, 0.5786], ["O", 0.8535, 0.3424, 0.3154], ["O", 0.966, 0.1051, 0.5033], ["Si", 0.3979, 0.1149, 0.0613], ["O", 0.4308, 0.6566, 0.3453], ["O", 0.2635, 0.9372, 0.7283], ["O", 0.0647, 0.3696, 0.4101], ["Si", 0.796, 0.1889, 0.7992], ["Sc", 0.0328, 0.9141, 0.1481], ["O", 0.8785, 0.3088, 0.5333], ["O", 0.9854, 0.0985, 0.0954], ["Sc", 0.4677, 0.6636, 0.8937], ["O", 0.2592, 0.4202, 0.2848], ["Sc", 0.7825, 0.0276, 0.0637], ["O", 0.5259, 0.1801, 0.0432], ["Si", 0.1467, 0.8829, 0.7787], ["O", 0.0778, 0.2957, 0.2064], ["O", 0.9965, 0.7439, 0.2069], ["Si", 0.9075, 0.5781, 0.8107], ["O", 0.2025, 0.9809, 0.1759], ["O", 0.7929, 0.6393, 0.0676], ["O", 0.5331, 0.599, 0.5759], ["O", 0.8146, 0.1485, 0.6677], ["O", 0.775, 0.5367, 0.8221], ["O", 0.6576, 0.6276, 0.3904], ["Sc", 0.1436, 0.1388, 0.2296], ["O", 0.0781, 0.9648, 0.8707], ["O", 0.5377, 0.0051, 0.4702], ["O", 0.3166, 0.6723, 0.9614], ["O", 0.9105, 0.516, 0.467], ["O", 0.9944, 0.4956, 0.8781], ["Si", 0.2352, 0.7271, 0.0581], ["Si", 0.6217, 0.2632, 0.1147], ["Si", 0.2616, 0.4214, 0.6123], ["O", 0.0291, 0.8721, 0.6884], ["Si", 0.462, 0.5459, 0.6793], ["O", 0.4268, 0.005, 0.1356], ["O", 0.4043, 0.8239, 0.5202], ["O", 0.6009, 0.6882, 0.1892], ["O", 0.7563, 0.6205, 0.588], ["Si", 0.923, 0.3831, 0.4286], ["O", 0.8556, 0.3146, 0.8282], ["Si", 0.315, 0.2164, 0.475], ["Sc", 0.9457, 0.7061, 0.04], ["Si", 0.4946, 0.0908, 0.5804], ["O", 0.6437, 0.3695, 0.0396], ["O", 0.3748, 0.6529, 0.7201], ["O", 0.4305, 0.283, 0.4235], ["O", 0.1715, 0.6975, 0.3437], ["Si", 0.0948, 0.6486, 0.2409], ["Sc", 0.5284, 0.0959, 0.8586], ["O", 0.8979, 0.8802, 0.0225], ["Si", 0.6526, 0.5637, 0.508], ["Si", 0.3301, 0.9251, 0.1959], ["O", 0.1701, 0.6246, 0.1241], ["Sc", 0.2937, 0.6695, 0.4496], ["O", 0.8537, 0.9242, 0.419], ["O", 0.6575, 0.4293, 0.4866], ["O", 0.5706, 0.2041, 0.5802], ["Si", 0.5624, 0.6928, 0.3181], ["O", 0.3689, 0.0833, 0.9321], ["O", 0.2508, 0.1832, 0.3557], ["O", 0.3649, 0.9244, 0.3285], ["Si", 0.8479, 0.1741, 0.5379], ["Sc", 0.3759, 0.3016, 0.2637], ["O", 0.0789, 0.9127, 0.4755], ["O", 0.9509, 0.7307, 0.5249], ["Sc", 0.7102, 0.9789, 0.3627], ["O", 0.1889, 0.4568, 0.7231], ["O", 0.0666, 0.274, 0.9034], ["O", 0.7448, 0.1923, 0.1201], ["Si", 0.6334, 0.8611, 0.8879], ["Sc", 0.6546, 0.4468, 0.897], ["Si", 0.8951, 0.6122, 0.5635], ["Sc", 0.9008, 0.2794, 0.1646], ["Sc", 0.0331, 0.1179, 0.9347], ["Sc", 0.1835, 0.6221, 0.7039], ["O", 0.625, 0.7757, 0.9919], ["O", 0.3082, 0.195, 0.1354], ["O", 0.2464, 0.5337, 0.5369], ["O", 0.863, 0.0936, 0.8773], ["Sc", 0.4008, 0.8528, 0.691], ["O", 0.3274, 0.798, 0.1425], ["O", 0.6581, 0.206, 0.8298], ["Si", 0.6564, 0.6654, 0.0673], ["O", 0.6337, 0.99, 0.9435], ["O", 0.9634, 0.5862, 0.6823], ["O", 0.7449, 0.8508, 0.8071], ["O", 0.5758, 0.8322, 0.3579], ["Sc", 0.9087, 0.8742, 0.8448], ["O", 0.5099, 0.8239, 0.8241], ["O", 0.122, 0.8069, 0.0353], ["O", 0.0457, 0.5193, 0.2584], ["O", 0.4027, 0.4249, 0.6422], ["Si", 0.1185, 0.4059, 0.2895], ["O", 0.5322, 0.525, 0.7942], ["O", 0.1645, 0.7539, 0.8103], ["Si", 0.9784, 0.9909, 0.4223], ["O", 0.7424, 0.9763, 0.2052], ["O", 0.4974, 0.0179, 0.6942], ["O", 0.9299, 0.7056, 0.8682], ["O", 0.5755, 0.5729, 0.9964], ["O", 0.5611, 0.2848, 0.2394], ["O", 0.7452, 0.1427, 0.4426]]}, "notes_on_the_results": {"known_limit": "Against 12 measured cases on GaN and SiC, ten of this method's conduction edges were within about 0.8 eV, as often high as low. MgO's was about 3 eV too low, and that of an oxide of Al and Ti 1.5 eV too high. So a change in the barrier for electrons between insulators was no better than predicting none. "}, "run_times": ["r²SCAN and HSE06 on the channel's crystal in our DFT code (8 atoms): 8 s on 16 vCPUs (Intel Xeon).", "melt, quench and vibrations of the glass with PET-MAD, 6 runs (112 atoms): 978 to 3,005 s each on 4 vCPUs (AMD EPYC, Intel Xeon).", "r²SCAN relaxation of the glass in our DFT code, 6 runs (112 atoms): 117 to 459 s each on 16 vCPUs (AMD EPYC).", "levels of the glass in our DFT code, once with HSE06 and twice with dielectric-dependent PBE0, 6 runs (112 atoms): 226 to 379 s each on 16 vCPUs (AMD EPYC, Intel Xeon).", "melt and quench of the insulator on the channel with PET-MAD, 10 runs (278 atoms): 694 to 3,382 s each on 16 vCPUs (AMD EPYC, Intel Xeon).", "r²SCAN relaxation of the stack in our DFT code, 10 runs (374 atoms): 132 to 309 s each on 16 vCPUs (AMD EPYC, Intel Xeon)."]}